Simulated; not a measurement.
{"formula": "C15H13Cl4N3Zn", "space_group": "Imm2", "property": "effective masses", "method": {"name": "r²SCAN+rVV10 without spin–orbit coupling or phonons, as the bare bands' conductivity masses, averaged over each edge's carriers at 300 K", "program": "The DFT code and BoltzTraP2 26.3.1", "known_error": "We have no test on crystals of molecules, whose masses depend strongly on the functional, and whose real carriers often hop as small polarons."}, "notes": ["A carrier's mass is the harmonic mean over directions.", "The distance to the next band is the least at one k-point, among the states within 0.1 eV of the edge.", "Values are capped at 50 mₑ. A heavier mass is only rough, and the interpolation's noise can make it far too light.", "Coordinates of k are in the reciprocal axes of the conventional cell.", "The remaining notes are on the crystal's structure and ground state.", "In a crystal of molecules, the gap in r²SCAN+rVV10 was typically 35 to 45% narrower than by G₀W₀ in our tests."], "structure": {"cell": {"a": 6.847, "b": 13.557, "c": 9.363}, "sites": [["N", "2a", 0, 0, 0], ["N", "4d", 0, 0.1577, 0.1603], ["H", "2a", 0, 0, 0.5889], ["H", "4d", 0, 0.0859, 0.1948], ["H", "4d", 0, 0.1584, 0.7226], ["H", "4d", 0, 0.2053, 0.3688], ["H", "4d", 0, 0.2872, 0.8573], ["H", "4d", 0, 0.3833, 0.2962], ["H", "4d", 0, 0.4214, 0.0314], ["Zn", "2b", 0, 0.5, 0.7017], ["C", "2a", 0, 0, 0.7047], ["C", "4d", 0, 0.0849, 0.9283], ["C", "4d", 0, 0.0886, 0.7793], ["C", "4d", 0, 0.1738, 0.0185], ["C", "4d", 0, 0.2289, 0.2585], ["C", "4d", 0, 0.2704, 0.9706], ["C", "4d", 0, 0.3262, 0.2156], ["C", "4d", 0, 0.3464, 0.07], ["Cl", "4c", 0.2388, 0, 0.3514], ["Cl", "4d", 0, 0.356, 0.5801]], "relaxed_in": "r²SCAN+rVV10", "starting_structure": "a measured one from the Crystallography Open Database"}, "values": {"electron_mass_mₑ": 1.4, "electron_masses_by_direction_mₑ": {"along b": 0.93, "along c": 1.3, "along a": 2.9}, "electron_density_of_states_mass_mₑ": 1.4, "effective_density_of_conduction_states_at_300_K_per_cm3": 4.1e+19, "conduction_bottom_at": "zone-boundary point k = (0, 1, 0)", "distance_to_the_next_conduction_band_eV": 0.27, "hole_mass_mₑ": 1.5, "hole_masses_by_direction_mₑ": {"along a": 0.5, "along b": "over 50", "along c": "over 50"}, "hole_density_of_states_mass_mₑ": 6.5, "effective_density_of_valence_states_at_300_K_per_cm3": 4.2e+20, "valence_top_at": "zone-boundary point k = (0, 1, 0)", "distance_to_the_next_valence_band_eV": 0.3}, "ground_state": {"method": "r²SCAN+rVV10", "program": "dft", "energy_above_hull_meV_per_atom": 201, "magnetic_order": "none"}, "notes_on_the_results": {"notes": ["Holes, whose edge lies at the zone-boundary point k = (0, 1, 0): 0.50 mₑ along a, 180 along b and 350 along c, with a harmonic mean of 1.49. Their density-of-states mass, with all bands and valleys, is 6.50 mₑ. At the edge's own wavevector, the next band lies 0.38 eV lower. Among the states within 0.1 eV of the edge, that vertical distance falls to about 0.30 eV."]}, "run_times": {"this_property": ["r²SCAN+rVV10 single point with band energies, 5 runs (36 atoms, 24 k-points): from 10 s (bands at 30 k-points) to 74 s (bands at 320 k-points) on 16 vCPUs, summing to 2.8 min.", "r²SCAN+rVV10 single point with band energies (36 atoms, 24 k-points, bands at 1 k-point): 29 s on 4 vCPUs (Intel Xeon).", "BoltzTraP2, band interpolation and Boltzmann transport (36 atoms, 4 bands, 395 irreducible k-points): 4 s on 4 vCPUs (AMD EPYC).", "Together these used 47 vCPU-minutes."]}}